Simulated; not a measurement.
{"formula": "CaMn3P2", "space_group": "C2/m", "property": "relaxed structure and formation energy", "method": {"name": "r²SCAN", "program": "dft", "known_error": "On magnetic metals in our tests, it missed measured formation enthalpies by 0.08 eV per atom and volumes by 2% on average. Its competing phases and elements may have used any of our builds. Put on one zero, their energies agreed within 0.13 meV per atom in nine of ten, but about one magnetic run in fifty ended in another state."}, "notes": ["A learned potential took the relaxation's first steps, and DFT finished it. No distortion of lower symmetry was looked for, except any that an order of spins or orbitals brings, so the crystal may be unstable against one.", "The hull is built from a list of measured and predicted phases of these elements, in the same method. Most of those were relaxed by a learned potential and then loosely by DFT, which in a few left the potential's cell as it was.", "In our tests the cohesive energies of 22 transition metals missed by 0.4 eV per atom on average, and a compound carries its elements' errors in proportion.", "The states at the Fermi level are averaged over about 0.1 eV.", "A label such as Mn1 counts that element's sites, in the structure's order.", "Our list of phases has no other structure of this formula, so none was compared.", "r²SCAN can give a metal moments that are too large, or that the real one lacks, and can choose the wrong order.", "r²SCAN's large moments on Mn made several metals' volumes over 5% too large in our tests."], "caution": "Some of these results are doubtful; see the notes after them.", "values": {"formation_energy_eV_per_atom": -0.689, "energy_above_hull_meV_per_atom": 134, "cohesive_energy_eV_per_atom": 3.78, "band_gap_eV": 0.0, "states_at_fermi_level_per_eV_per_atom": 0.28, "unenhanced_sommerfeld_coefficient_mJ_per_K2_per_mol_of_atoms": 0.67, "density_g_per_cm3": 4.19, "volume_Å3_per_atom": 17.61, "magnetic_order": "antiferromagnetic", "kind_of_order_is_decided_in_this_method": true, "net_moment_μB_per_formula_unit": 0.0, "dimensions_of_bonding": 3, "is_polar": false, "nearest_neighbours_Å": {"Mn–P": 2.35, "Ca–P": 2.93}, "neighbours": {"Ca": "6 P (2 at 2.93, 2 at 2.97 and 2 at 3.16 Å) [distorted CaP₆ trigonal prism]", "Mn1": "3 P (2 at 2.35 and 1 at 2.45 Å) and 7 Mn at 2.66 to 2.78 Å", "Mn2": "4 P (1 at 2.41, 1 at 2.42 and 2 at 2.49 Å) and 5 Mn (1 at 2.66, 2 at 2.67 and 2 at 2.73 Å) [MnP₄ tetrahedron, angles 98 to 114°]", "Mn3": "3 P (1 at 2.43 and 2 at 2.49 Å) and 6 Mn at 2.66 to 2.93 Å", "P1": "6 Mn (1 at 2.42, 1 at 2.45 and 4 at 2.49 Å) and 2 Ca at 2.93 Å", "P2": "4 Mn (2 at 2.35, 1 at 2.41 and 1 at 2.43 Å) and 4 Ca (2 at 2.97 and 2 at 3.16 Å)"}, "shortest_distances_of_other_pairs_Å": {"Ca–Mn": 3.3, "Ca–Ca": 3.48}, "lowest_mixture_of_other_formulas": [{"formula": "CaMn2P2", "space_group": "P-3m1", "share_of_atoms": 0.833, "formation_energy_eV_per_atom": -0.989, "structure_is_from": "the Materials Project"}, {"formula": "Mn", "share_of_atoms": 0.167}], "energy_above_that_mixture_meV_per_atom": 134}, "structure": {"cell": {"a": 15.396, "b": 3.767, "c": 8.556, "beta": 121.61}, "sites": [["Ca", "4i", 0.1317, 0, 0.0979], ["Mn", "4i", 0.0351, 0, 0.3872], ["Mn", "4i", 0.3212, 0, 0.5489], ["Mn", "4i", 0.3982, 0, 0.3336], ["P", "4i", 0.2067, 0, 0.6631], ["P", "4i", 0.4961, 0, 0.8]], "relaxed_in": "r²SCAN", "before_relaxation": {"source": "a calculated one from the Alexandria database", "space_group": "C2/m", "cell": {"a": 14.758, "b": 3.745, "c": 7.004, "beta": 115.11}, "sites": [["Ca", "4i", 0.147, 0, 0.0575], ["Mn", "4i", 0.0445, 0, 0.3948], ["Mn", "4i", 0.3154, 0, 0.5494], ["Mn", "4i", 0.418, 0, 0.3598], ["P", "4i", 0.193, 0, 0.6771], ["P", "4i", 0.4781, 0, 0.807]]}}, "notes_on_the_results": {"notes": ["The crystal's relaxation moved far from the starting structure.", "Through its 6 P, Ca shares faces with 3 Ca, edges with 2 Ca and 6 Mn, and corners with 16 Mn. Through its 3 P, Mn1 shares edges with 2 Ca and 2 Mn, and corners with 6 Ca and 7 Mn (Mn–P–Mn 68 to 106°). Through its 4 P, Mn2 shares edges with 3 Ca and 5 Mn, and corners with 4 Ca and 8 Mn (Mn–P–Mn 98 to 136°). Through its 3 P, Mn3 shares edges with 1 Ca and 1 Mn, and corners with 6 Ca and 11 Mn (Mn–P–Mn 68 to 136°).", "The formation energy is relative to fcc Ca, antiferromagnetic δ-Mn (lower in r²SCAN than its usual form) and black P (measured enthalpies usually start from red P or else from white P, which lies higher).", "It has no gap, as the valence and conduction bands overlap, by at least 0.68 eV."]}, "run_times": {"relaxation_and_ground_state": ["The learned potential PET-OMat, first guess at the structure, which DFT may not use (12 atoms): 8 s on 4 vCPUs (AMD EPYC).", "r²SCAN single point (12 atoms, 60 k-points, spin-polarised): 4.7 min on 4 vCPUs (AMD EPYC).", "r²SCAN single point (12 atoms, 288 k-points, spin-polarised, light settings): 3.5 min on 16 vCPUs (AMD EPYC).", "r²SCAN relaxation, 7 runs (spin-polarised): from 13 s (12 atoms, 200 k-points, 2 steps) to 80 s (12 atoms, 240 k-points, 17 steps) on 16 vCPUs (AMD EPYC), summing to 5.1 min.", "r²SCAN single point, 58 runs (spin-polarised): from 11 s (12 atoms, 225 k-points, light settings) to 46 s (24 atoms, 240 k-points) on 16 vCPUs, summing to 20 min.", "r²SCAN single point with band energies, 3 runs (24 atoms, 240 k-points, spin-polarised): from 54 s (bands at 24 k-points) to 1.9 min (bands at 180 k-points) on 16 vCPUs (AMD EPYC), summing to 3.7 min.", "Together these used 8.9 vCPU-hours."]}}